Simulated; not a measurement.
{"material": "ZnO with Ca on 4.17% of the cation sites, stress-free", "series": ["ZnO with 2 X on cation sites, in a cell of 48 formula units, stress-free: the element X changes", "Wurtzites with 2 Ca on cation sites, in a cell of 48 formula units, stress-free: the host changes", "ZnO with n Ca on cation sites, in a cell of 48 formula units, stress-free: the number n changes"], "method": "Plane-wave PAW DFT in our DFT code, with static nuclei, in a neutral periodic cell of 48 formula units, Zn46Ca2O48. Structures were searched with the learned potential PET-MAD, which also proposed the steps, and relaxed on r²SCAN+rVV10's forces at the k-point (¼, ¼, ¼). Values in r²SCAN, PBEsol and LDA are each relaxed again in that functional, on its own lattice, and HSE06's are single points on the r²SCAN+rVV10 structures. Energies, gaps and charges are taken on four k-points that include Γ, after a search for lower electronic states, which also tries spin in the main method, and in the others if the gap is narrow. A gap is between the last filled and the first empty level there, a defect's included. The smooth cutoff is centred at 570 eV, or 510 eV in HSE06. The cell's size and c/a are free, and it keeps its hexagonal shape. The cations are in one fixed quasi-random arrangement. Coordinations are Hoppe's effective ones, with their weighted bond lengths. The dopants' and vacancies' sites aren't searched again in the reversed state, so it can differ in energy. Uniform reversal is a climbing elastic band on which the columns of atoms along c are held in step. The atoms are otherwise free. A barrier is its top over the starting state. That top wasn't tested for a second unstable direction, so a lower way may lie beside it. The polarisation is half the charge that a reversal moves along c, by Berry phases. Those phases, and the images' and the reversed state's energies, are at (¼, ¼, ¼). The steepest slope is the field along c at which the band's own path would run downhill throughout. Nothing is relaxed in a field, so it only estimates the intrinsic coercive field. Real films switch by nuclei and moving walls, at lower fields. The free path holds no atoms, and its barrier depends on the cell's size. It was searched with PET-MAD, on which its way between the saddles rests. The other methods have only the saddle that is highest in the main one.", "known_errors": ["The checks against measurements give mean differences, for r²SCAN+rVV10 unless another method is named. Our marks were set beforehand. A value's is in brackets, and changes between compositions or stresses have to be within 50% of their size, with 80% going the right way.", "The polarisation, against the remanent one of AlScN, AlBN, AlYN, AlGdN, GaScN and ZnMgO films: 7% off on 15 values (mark 10%); the changes are 37% off; 6 of 6 go the right way. This met our marks.", "The steepest slope of a uniform reversal's energy against its polarisation, in stress-free cells, against alloy films' coercive fields: 4.0 times as large on 9 values (mark 50%). This missed our marks. In clamped AlScN it's 6 times. Films switch by nuclei and moving walls.", "That slope's relative changes, against those of coercive fields: the changes are 39% off; 12 of 14 go the right way. This met our marks.", "Barriers have no measured values. Other dopants weren't checked, nor the effects of vacancies.", "VASP's r²SCAN+rVV10 differs by 1% on 6 barriers (of 228 meV per formula unit on average).", "In undoped crystals, on 24 barriers (of 409 meV per formula unit on average), the differences from the RPA are 3% for r²SCAN+rVV10, 4% for r²SCAN, 8% for PBEsol, 4% for LDA and 2% for HSE06.", "The free path is searched twice, the second time harder, and the lower sound one is kept. ", "Our DFT code warns that the Berry phases' mesh is coarse, but 2×2×4 k-points changed 7 polarisations by 0.2% at most.", "Another quasi-random arrangement of the dopants changed 12 uniform barriers by 4% on average, and 19 meV per formula unit at most."], "starting_state": {"r²SCAN+rVV10": {"a_A": 3.247, "c_A": 5.208, "c_over_a": 1.604, "mean_u": 0.381, "least_and_most_buckling_of_a_column_A": [0.49, 0.64], "volume_per_cation_site_A3": 23.77, "by_element": {"Zn": {"coordination": 4.0, "bond_A": 1.969, "bader_charge_e": 1.29}, "Ca": {"coordination": 4.0, "bond_A": 2.191, "bader_charge_e": 1.53}, "O": {"coordination": 3.9, "bond_A": 1.973, "bader_charge_e": -1.3}}}, "gap_eV": {"r²SCAN+rVV10": 1.33, "HSE06": 2.68}}, "uniform_reversal": {"by the layered hexagonal structure": {"motion": "Each buckled layer flattens, and buckles the other way.", "barrier_meV_per_formula_unit": {"r²SCAN+rVV10": 100.3, "r²SCAN": 111.5, "PBEsol": 113.6, "LDA": 114.9, "HSE06": 124.3}, "polarisation_uC_per_cm2": {"r²SCAN+rVV10": 83.5, "r²SCAN": 83.0, "PBEsol": 83.9, "LDA": 86.4}, "steepest_slope_as_a_field_there_and_back_MV_per_cm": {"r²SCAN+rVV10": [16.8, 16.8], "r²SCAN": [18.0, 18.0], "PBEsol": [18.0, 18.5], "LDA": [18.7, 18.8]}, "reversed_state's_energy_meV_per_formula_unit": {"r²SCAN+rVV10": 0.0, "r²SCAN": 0.0, "PBEsol": 0.0, "LDA": 0.0}, "r²SCAN+rVV10": {"anions'_mean_travel_against_the_cations_A": 1.239, "effective_charge_of_an_anion_over_that_travel_e": -2.0, "images": {"charge_switched_uC_per_cm2": [0.0, 6.4, 14.3, 24.1, 36.5, 54.7, 81.4, 109.5, 128.8, 142.9, 152.7, 160.7, 167.0], "energy_meV_per_formula_unit": [0.0, 6.3, 23.5, 47.7, 73.3, 94.1, 100.7, 95.6, 75.5, 47.9, 23.6, 6.3, 0.0], "largest_force_left_eV_per_A": 0.04}}, "top": {"r²SCAN+rVV10": {"a_A": 3.432, "c_A": 4.46, "c_over_a": 1.299, "mean_u": 0.4974, "least_and_most_buckling_of_a_column_A": [0.01, 0.01], "volume_per_cation_site_A3": 22.75, "by_element": {"Zn": {"coordination": 4.4, "bond_A": 2.026, "bader_charge_e": 1.31}, "Ca": {"coordination": 4.9, "bond_A": 2.217, "bader_charge_e": 1.52}, "O": {"coordination": 4.4, "bond_A": 2.031, "bader_charge_e": -1.32}}}, "gap_eV": {"r²SCAN+rVV10": 1.5, "HSE06": 2.79}}}}, "lowest_free_path_found": {"search": "PET-MAD relaxed 10 paths, towards 1 reversed state. The one that was kept, by its r²SCAN+rVV10 top, began as the route by the layered hexagonal structure, taken by single columns. It has 20 high summits in PET-MAD, of which r²SCAN+rVV10 refined 1.", "barrier_meV_per_formula_unit": {"r²SCAN+rVV10": 60.8, "r²SCAN": 55.8, "PBEsol": 53.9, "LDA": 61.2, "HSE06": 49.6}, "r²SCAN+rVV10": {"barrier_eV_per_cell": 2.92, "barrier_over_the_lowest_uniform_one": 0.61, "columns_at_the_top": {"under a fifth of the way": 10, "on their way": 1, "over four fifths of the way": 13}}, "top": {"r²SCAN+rVV10": {"a_A": 3.273, "c_A": 5.226, "c_over_a": 1.597, "mean_u": 0.5149, "least_and_most_buckling_of_a_column_A": [-0.65, 0.64], "volume_per_cation_site_A3": 24.25, "by_element": {"Zn": {"coordination": 3.9, "bond_A": 1.965, "bader_charge_e": 1.29}, "Ca": {"coordination": 4.0, "bond_A": 2.204, "bader_charge_e": 1.54}, "O": {"coordination": 3.9, "bond_A": 1.97, "bader_charge_e": -1.3}}}, "gap_eV": {"r²SCAN+rVV10": 1.34, "HSE06": 2.69}}}, "changes": {"from": "ZnO, stress-free", "the barrier to uniform reversal by the layered hexagonal structure, in meV per formula unit": {"r²SCAN+rVV10": -7.3, "r²SCAN": -7.3, "PBEsol": -8.1, "LDA": -9.5, "HSE06": -6.9, "methods_agree_on_the_sign": "yes"}, "the barrier on the lowest free path found, in meV per formula unit": {"r²SCAN+rVV10": -6.1, "r²SCAN": -6.1, "PBEsol": -5.9, "LDA": -6.0, "HSE06": -6.1, "methods_agree_on_the_sign": "yes"}, "the polarisation that reverses by the layered hexagonal structure, in μC/cm²": {"r²SCAN+rVV10": -1.9, "r²SCAN": -1.9, "PBEsol": -1.7, "LDA": -1.9, "methods_agree_on_the_sign": "yes"}}, "r²SCAN+rVV10_structure_at_the_top_by_the_layered_hexagonal_structure": {"cell_A": [[10.297, 0.0, 0.0], [0.0, 11.89, 0.0], [0.0, 0.0, 8.92]], "fractional_positions": {"Zn": "0.0008 0.0011 0.9701; 0.1657 0.2524 0.9702; 0.0026 0.1674 0.2201; 0.1660 0.4192 0.2202; 0.9977 0.0011 0.4715; 0.1637 0.2562 0.4716; 0.0010 0.1671 0.7216; 0.1661 0.4185 0.7216; 0.9989 0.4996 0.9700; 0.1663 0.7481 0.9698; 0.0023 0.6656 0.2204; 0.1636 0.9136 0.2175; 0.9974 0.4992 0.4719; 0.1636 0.7446 0.4719; 0.9992 0.6656 0.7215; 0.1639 0.9141 0.7239; 0.3320 0.0009 0.9703; 0.5003 0.2499 0.9701; 0.3310 0.1707 0.2178; 0.4976 0.4127 0.2204; 0.5024 0.2539 0.4715; 0.3324 0.1706 0.7237; 0.4996 0.4167 0.7215; 0.3335 0.4995 0.9701; 0.4974 0.7506 0.9675; 0.3299 0.6656 0.2204; 0.4999 0.9196 0.2171; 0.3335 0.4998 0.4717; 0.5004 0.7470 0.4748; 0.3328 0.6656 0.7216; 0.5025 0.9162 0.7241; 0.6672 0.0011 0.9700; 0.8339 0.2482 0.9704; 0.6665 0.1669 0.2199; 0.8363 0.4105 0.2203; 0.6701 0.0011 0.4716; 0.8339 0.2474 0.4714; 0.6665 0.1671 0.7218; 0.8343 0.4143 0.7215; 0.6675 0.4958 0.9680; 0.8363 0.7527 0.9680; 0.8364 0.9221 0.2200; 0.6690 0.4961 0.4741; 0.8362 0.7530 0.4742; 0.6681 0.6658 0.7222; 0.8338 0.9185 0.7219", "Ca": "0.3322 0.0009 0.4706; 0.6678 0.6657 0.2204", "O": "0.0025 0.0031 0.2171; 0.1655 0.2531 0.2176; 0.0020 0.1668 0.4708; 0.1649 0.4209 0.4682; 0.0009 0.0011 0.7219; 0.1654 0.2525 0.7215; 0.0007 0.1675 0.9683; 0.1665 0.4186 0.9709; 0.9979 0.4999 0.2185; 0.1664 0.7481 0.2175; 0.9974 0.6637 0.4720; 0.1508 0.9070 0.4688; 0.9993 0.4992 0.7208; 0.1663 0.7484 0.7216; 0.9993 0.6655 0.9672; 0.1655 0.9148 0.9701; 0.3308 0.0025 0.2121; 0.4994 0.2476 0.2176; 0.3324 0.1843 0.4706; 0.5007 0.4191 0.4716; 0.3321 0.0007 0.7270; 0.5011 0.2501 0.7215; 0.3322 0.1688 0.9683; 0.4987 0.4165 0.9677; 0.3343 0.4997 0.2206; 0.4846 0.7574 0.2172; 0.3330 0.6663 0.4722; 0.5155 0.9091 0.4713; 0.3330 0.4991 0.7187; 0.4993 0.7493 0.7224; 0.3327 0.6649 0.9671; 0.5008 0.9175 0.9674; 0.6672 0.0005 0.2171; 0.8350 0.2457 0.2210; 0.6657 0.1669 0.4687; 0.8343 0.4137 0.4716; 0.6672 0.0016 0.7220; 0.8334 0.2481 0.7182; 0.6670 0.1676 0.9704; 0.8347 0.4141 0.9677; 0.6676 0.4823 0.2180; 0.8492 0.7597 0.2198; 0.6693 0.6641 0.4776; 0.8337 0.9184 0.4717; 0.6678 0.4978 0.7215; 0.8345 0.7518 0.7197; 0.6680 0.6660 0.9626; 0.8337 0.9184 0.9675"}}, "run_times": ["one route's r²SCAN+rVV10 relaxations and elastic bands in our DFT code, with starts and steps from PET-MAD (96 atoms): 955 s on 8 vCPUs (Intel Xeon).", "a search for paths with PET-MAD, and its r²SCAN+rVV10 saddles in our DFT code, 2 runs (96 atoms): 2,662 to 5,486 s each on 16 vCPUs (Intel Xeon).", "r²SCAN+rVV10 single points in our DFT code, with a search for lower electronic states and Bader charges (96 atoms): 2,046 s on 8 vCPUs (Intel Xeon).", "the phases, bands and saddle relaxed again in r²SCAN, in our DFT code, with steps from PET-MAD (96 atoms): 433 s on 8 vCPUs (Intel Xeon).", "r²SCAN single points in our DFT code, with a search for lower electronic states (96 atoms): 107 s on 8 vCPUs (AMD EPYC).", "the phases, bands and saddle relaxed again in PBEsol, in our DFT code, with steps from PET-MAD (96 atoms): 798 s on 8 vCPUs (Intel Xeon).", "PBEsol single points in our DFT code, with a search for lower electronic states (96 atoms): 181 s on 8 vCPUs (Intel Xeon).", "the phases, bands and saddle relaxed again in LDA, in our DFT code, with steps from PET-MAD (96 atoms): 806 s on 8 vCPUs (Intel Xeon).", "LDA single points in our DFT code, with a search for lower electronic states (96 atoms): 124 s on 8 vCPUs (AMD EPYC).", "HSE06 single points in our DFT code, with a search for lower electronic states (96 atoms): 40 s on one H100.", "r²SCAN+rVV10 single points in our DFT code, with a search for lower electronic states and Berry phases (96 atoms): 152 s on 8 vCPUs (AMD EPYC).", "r²SCAN single points in our DFT code, with a search for lower electronic states and Berry phases (96 atoms): 800 s on 8 vCPUs (Intel Xeon).", "PBEsol single points in our DFT code, with a search for lower electronic states and Berry phases (96 atoms): 184 s on 8 vCPUs (AMD EPYC).", "LDA single points in our DFT code, with a search for lower electronic states and Berry phases (96 atoms): 507 s on 8 vCPUs (Intel Xeon)."]}